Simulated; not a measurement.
{"formula": "AgPdMoO5", "space_group": "C2/c", "property": "electric field gradients and quadrupole couplings", "method": {"name": "r²SCAN", "program": "dft", "known_error": "In our tests on 74 crystals, none a known magnet or with a U, 83 quadrupole couplings lay typically 10% from the measured ones, but small ones can be far off, and in four salts with nearly degenerate d orbitals Fe's Mössbauer splittings were mostly 1.6 to 3 times too large."}, "notes": ["The gradients are for atoms at rest. Vzz is the tensor's principal value of largest size. A coupling is the size of eQVzz/h, for the isotope's tabulated quadrupole moment Q (Stone, IAEA, INDC(NDS)-0833, 2021). A site's number counts its element's sites in the structure's order.", "The gradients are those of the magnetic state, whose order, uneven filling of the orbitals or slight distortion can give a site a gradient or an asymmetry that the structure's symmetry forbids. Where it makes a site's atoms differ, the largest is given. An NQR line leaves out the hyperfine field of that order, which would split it.", "The remaining notes are on the crystal's structure and ground state.", "Without a U, r²SCAN can turn an insulating oxide or halide with moments into a metal.", "r²SCAN can give a metal moments that are too large, or that the real one lacks, and can choose the wrong order."], "caution": "Some of these results are doubtful; see the notes after them.", "values": {"sites": {"Ag": {"Vzz_1e21_V_per_m2": -8.69, "asymmetry": 0.03}, "Pd": {"Vzz_1e21_V_per_m2": null}, "Mo": {"Vzz_1e21_V_per_m2": 1.8, "asymmetry": 0.96, "isotope": "95Mo", "quadrupole_coupling_size_MHz": 0.958, "highest_NQR_line_MHz": 0.255}, "O1": {"Vzz_1e21_V_per_m2": -7.02, "asymmetry": 0.4, "Vzz_axis": "at 89° to its shortest bond (to Pd)", "isotope": "17O", "quadrupole_coupling_size_MHz": 4.34, "highest_NQR_line_MHz": 1.27}, "O2": {"Vzz_1e21_V_per_m2": -3.16, "asymmetry": 0.74, "Vzz_axis": "at 76° to its shortest bond (to Mo)", "isotope": "17O", "quadrupole_coupling_size_MHz": 1.96, "highest_NQR_line_MHz": 0.541}, "O3": {"Vzz_1e21_V_per_m2": 6.41, "asymmetry": 0.18, "Vzz_axis": "at 31° to its shortest bond (to Mo)", "isotope": "17O", "quadrupole_coupling_size_MHz": 3.97, "highest_NQR_line_MHz": 1.18}}}, "structure": {"cell": {"a": 7.011, "b": 11.206, "c": 6.754, "beta": 111.61}, "sites": [["Ag", "4e", 0, 0.2791, 0.25], ["Pd", "4a", 0, 0, 0], ["Mo", "4e", 0, 0.623, 0.25], ["O", "4e", 0, 0.0782, 0.25], ["O", "8f", 0.0929, 0.2835, 0.5966], ["O", "8f", 0.1979, 0.4708, 0.9219]], "relaxed_in": "r²SCAN", "starting_structure": "a calculated one from the Alexandria database"}, "ground_state": {"method": "r²SCAN", "program": "dft", "energy_above_hull_meV_per_atom": 111, "magnetic_order": "ferromagnetic", "kind_of_order_is_decided_in_this_method": false}, "notes_on_the_results": {"notes": ["In 10²¹ V/m², Vzz comes out as −13.9 (asymmetry 0.33) at Pd. That isn't given as a value, since it's what is left of large parts that cancel, on which our codes have disagreed.", "By Löwdin's projections, O1's p orbital along the axis of Vzz holds 1.67 electrons, and the two across it 1.56 each on average; O2's p orbital along the axis of Vzz holds 1.66 electrons, and the two across it 1.58 each on average; O3's p orbital along the axis of Vzz holds 1.51 electrons, and the two across it 1.68 each on average. These counts move charge from anions to cations, so they compare only between sites with like neighbours, and to about 0.03 electron. In our tests an imbalance of under 0.2 electron followed the gradient poorly.", "At Ag and Mo, a coarser mesh of k-points may change the gradient by up to a quarter, or by 0.04 × 10²¹ V/m² where it is small.", "Where the asymmetry is near 1, Vzz's sign and axis say little.", "The remaining notes are on the crystal's structure and ground state.", "The magnetic order is undecided, since the lowest states are too close to rank with confidence."]}, "run_times": {"this_property": ["r²SCAN single point with electric field gradients, 2 runs (16 atoms, spin-polarised): 53 s (392 k-points) and 89 s (810 k-points) on 16 vCPUs (AMD EPYC).", "r²SCAN single point (16 atoms, 8×8×8 k-mesh, spin-polarised): 89 s on 16 vCPUs (AMD EPYC).", "Together these used 62 vCPU-minutes."]}}